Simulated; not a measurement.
{"material": "amorphous In₈₅Si₁₅ oxide", "family": "amorphous oxide semiconductors", "design": {"base": "In", "second": "Si", "second_percent": 15, "third": null, "third_percent": 0, "fourth": null, "fourth_percent": 0}, "nominal_atomic_percent": {"In": 33.01, "O": 61.17, "Si": 5.83}, "method": "The learned potential PET-MAD-S 1.6 cooled 6 melts of about 103 atoms (starting temperature 3100 to 3600 K) at 68 to 79 K/ps, with its pressure corrected to DFT's, to 45% of their starting temperature, and then to 300 K in a few ps. r²SCAN+rVV10 then relaxed each glass's atoms and volume at 0 K. Springs kept the hot anions from pairing. So fast a quench leaves more disorder than a real glass has, and the composition may really crystallise or unmix. VASP then calculated the cells in r²SCAN+rVV10 at one k-point, without spin. A cell counts as relaxed if no force is over 0.15 eV/Å. A learned potential proposes how the ions follow a strain or a field, and directions in which it slides are pinned. That can leave one cell's modulus a fifth too high. The moduli are Voigt's averages, an upper bound. Neighbours are counted within 1.32 times the cation's usual distance to its three nearest anions, and their means are over the cations. The mean bond length averages each kind of bond's median. The formation energy is from the elements' crystals and molecules, whose runs had their own cutoff and k-meshes, with no correction. The electrons' responses are plain r²SCAN's. ε∞ is from our DFT code, by perturbation theory on a 3×3×3 mesh, with the cells as VASP had relaxed them. The ions' part of κ is VASP's, with Born charges from a finite field at one k-point. The spectrum is VASP's, of independent electrons on a 3×3×3 mesh, with the empty bands raised by HSE06's shift. Tauc's line is fitted where α is 30,000 to 200,000 per cm, and no gap is given where it ends well below the cells' lowest transitions. The index is at 633 nm, from our DFT code's ε∞, with that spectrum's dispersion.", "check_against_measurements": {"summary": "Against measurements on dense films and bulk glasses of oxides and oxynitrides, this method's mean error, and its root-mean-square error in a change, were: density 1% low and 5% (45 cases); Young's modulus 18% low and 21% (29 cases); index 1% high and 3% (34 cases); dielectric constant κ 3% low and 37% (76 cases); Tauc gap 13% low and 23% (31 cases, and 1 with no value). Over amorphous materials of all sorts, they were 1% high and 2% for 50 bond lengths, and 1% high and 13% for 53 coordination numbers. No formation energy or thermal conductivity was compared. Those cases had ε∞ from VASP's finite field at one k-point, so the index and κ with our DFT code's ε∞ haven't been compared with measurements.", "properties": {"density": {"bar": "met", "least_change_taken_as_resolved": "12%"}, "Young's modulus": {"bar": "missed, with an error in a change of 21% (23% among films), against a bar of 11% and 64% for predicting no change", "least_change_taken_as_resolved": "26%"}, "refractive index": {"bar": "missed, with an error in a change of 4.1% among films, against a bar of 3.5% and 19% for predicting no change", "least_change_taken_as_resolved": "7%"}, "dielectric constant κ": {"bar": "missed, with an error in a change of 37% (45% among films), against a bar of 15% and 90% for predicting no change", "least_change_taken_as_resolved": "57%"}, "mean bond length": {"bar": "missed, with an error in a change of 2.7% among films, against a bar of 2% and 22% for predicting no change", "least_change_taken_as_resolved": "4%"}, "mean coordination number": {"bar": "missed, with an error in a change of 13% (15% among films), against a bar of 10% and 69% for predicting no change", "least_change_taken_as_resolved": "17%"}}}, "density_g_per_cm3": {"mean": 6.212, "standard_error": 0.065, "cells": 6}, "youngs_modulus_gpa": {"mean": 105.006, "standard_error": 6.983, "cells": 6}, "refractive_index": {"mean": 2.059, "standard_error": 0.012, "cells": 4}, "static_dielectric_constant": {"mean": 13.877, "standard_error": 0.474, "cells": 4}, "mean_coordination": {"mean": 5.421, "standard_error": 0.045, "cells": 6}, "mean_bond_length_angstrom": {"mean": 2.102, "standard_error": 0.005, "cells": 6}, "formation_energy_ev_per_atom": {"mean": -1.986, "standard_error": 0.007, "cells": 6}, "reuss_lower_bound_on_youngs_modulus_gpa": 91.868, "neighbours": {"In": {"O": {"number": 5.672, "median_distance_angstrom": 2.161}}, "O": {"In": {"number": 3.061, "median_distance_angstrom": 2.161}, "Si": {"number": 0.381, "median_distance_angstrom": 1.636}}, "Si": {"O": {"number": 4.0, "median_distance_angstrom": 1.636}}}, "notes_on_the_results": {"remarks": ["HSE06's highest filled and lowest empty levels at Γ, which may be a defect's, lie 2.35, 2.38, 2.59, 2.70 eV apart in the cells. It puts the six levels on each side of the gap 1.09 eV further apart, on average, than r²SCAN does.", "No Tauc gap is given, since the fitted line ends below the cells' lowest transitions.", "The cells' own indices are 2.038, 2.091, 2.047, 2.061, and those cells' mean density is 6.229 g/cm³."]}, "run_times": ["melt and quench on the learned potential PET-MAD-S 1.6, 6 runs (103 atoms): 5,800 to 7,606 s each on 4 vCPUs (Intel Xeon).", "r²SCAN response to a field in our DFT code, 4 runs (103 atoms): 27 to 33 s each on one H100."]}